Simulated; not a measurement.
{"formula": "Ba3MgGa2", "space_group": "P2_1/c", "property": "magnetic ground state among collinear orders", "method": {"name": "r²SCAN", "program": "dft", "known_error": "On metals with no moment on V to Ni or in an f shell in our tests, it told rightly whether a magnet has a net moment or is an antiferromagnet in 4 of 7, gave moments to 7 of 18 that have no magnetic order, and made weak magnets' moments several times too large. Its competing phases and elements may have used any of our builds. Put on one zero, their energies agreed within 0.13 meV per atom in nine of ten, but about one magnetic run in fifty ended in another state."}, "notes": ["The moments are spins alone, and a site's is that within a sphere whose radius is about 0.4 of its atom's shortest bond.", "A label such as Ba1 counts that element's sites, in the structure's order."], "caution": "Some of these results are doubtful; see the notes after them.", "structure": {"cell": {"a": 8.973, "b": 9.765, "c": 10.431, "beta": 105.32}, "sites": [["Ba", "4e", 0.1499, 0.1017, 0.4567], ["Ba", "4e", 0.199, 0.0459, 0.1106], ["Ba", "4e", 0.3002, 0.7088, 0.3362], ["Mg", "4e", 0.3987, 0.157, 0.8125], ["Ga", "4e", 0.0804, 0.1212, 0.7683], ["Ga", "4e", 0.4947, 0.5501, 0.1148]], "relaxed_in": "r²SCAN", "starting_structure": "a calculated one from the Alexandria database"}, "values": {"magnetic_order": "ferromagnetic", "kind_of_order_is_decided_in_this_method": false, "net_moment_μB_per_formula_unit": 0.06, "magnetisation_T": 0.003, "site_moments_μB": {"Ba1": 0.05, "Ba3": -0.03, "Ga1": 0.14}, "spin_polarisation_at_fermi_level_percent": -40, "list_of_orders": [{"order": "parallel spins", "energy_meV_per_magnetic_atom": 0}, {"order": "spins opposed in none of the Ga1–Ga1 pairs at 5.08 Å and all at 8.15 Å", "energy_meV_per_magnetic_atom": 6.7}, {"order": "parallel spins with another filling of the orbitals", "energy_meV_per_magnetic_atom": 10.7}, {"order": "no moments", "energy_meV_per_magnetic_atom": 23}]}, "ground_state": {"method": "r²SCAN", "program": "dft", "energy_above_hull_meV_per_atom": 95}, "notes_on_the_results": {"notes": ["By their coarse meshes of k-points, the list's energies can be several meV off.", "The polarisation is averaged over about 0.1 eV, and is negative since it favours the minority spin.", "The magnetic order is undecided, since a rougher run with opposed spins, which are slight within the atomic spheres, ended near or below parallel spins and wasn't followed up. The values are for the lowest of the other states. DFT often gives a metal weak moments that the real one lacks, so this one's may not be real.", "No state is clearly lower than this one, of those found from 14 collinear starts. The list's distances and energies, per magnetic atom, are from rougher runs with fewer k-points, on the structure to which parallel spins first relaxed. With the two compared states relaxed and with the full k-points, the best other state lies 4.2 meV per magnetic atom higher. One rougher run, whose opposed spins are slight within the atomic spheres, ended 1.6 meV per magnetic atom above parallel spins, and isn't counted among the other states. So parallel spins may lead by less or not at all. The atoms that count as magnetic here are half of the Ga."]}}